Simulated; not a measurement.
{"formula": "CuAg6Au5", "space_group": "Immm", "property": "electric field gradients and quadrupole couplings", "method": {"name": "r²SCAN", "program": "dft", "known_error": "In our tests on 74 crystals, 83 quadrupole couplings of various elements lay typically 10% from the measured ones, and within 25% four times in five, though small ones can be far off."}, "notes": ["Spin–orbit coupling is left out, which can move the gradients at and beside Au. In our tests it moved some heavy elements' by next to nothing, and Bi's in Bi₂Se₃ by over half."], "caution": "Some of these results are doubtful; see the notes after them.", "values": {"sites": null}, "structure": {"cell": {"a": 4.041, "b": 8.254, "c": 12.181}, "sites": [["Cu", "2a", 0, 0, 0], ["Ag", "4h", 0, 0.2531, 0.5], ["Ag", "8l", 0, 0.2471, 0.165], ["Au", "2d", 0.5, 0, 0.5], ["Au", "4i", 0, 0, 0.3315], ["Au", "4j", 0.5, 0, 0.1587]], "relaxed_in": "r²SCAN", "starting_structure": "a calculated one from the Alexandria database"}, "ground_state": {"method": "r²SCAN", "program": "dft", "energy_above_hull_meV_per_atom": 25, "magnetic_order": "none"}, "notes_on_the_results": {"notes": ["The gradients are for atoms at rest. Vzz is the tensor's principal value of largest size, in 10²¹ V/m², and η its asymmetry. C_Q is the size of eQVzz/h, for ¹⁹⁷Au, which has spin 3/2 and Q = +547 mb (Stone, IAEA, INDC(NDS)-0833, 2021). A site's number counts its element's sites in the structure's order. None is given as a value, since a gradient at Au didn't settle.", "At Au1, Vzz = +5.62 along b and η = 0.30, so ¹⁹⁷Au has C_Q = 74.3 MHz and its NQR line at 37.7 MHz. A coarser mesh of k-points changes it by 11%.", "At Au2, Vzz = +5.17 along b and η = 0.45, so ¹⁹⁷Au has C_Q = 68.4 MHz and its NQR line at 35.3 MHz. A coarser mesh of k-points changes it by 14%.", "The gradient at Au3 didn't settle, since its Vzz of about +2.96 changes by 0.88 on a coarser mesh of k-points.", "By Löwdin's projections, Au1's d orbitals hold 9.79 electrons, and dxy + dx²−y² − (dxz + dyz)/2 − dz² is −0.01, with z along the axis of Vzz; Au2's d orbitals hold 9.79 electrons, and dxy + dx²−y² − (dxz + dyz)/2 − dz² is −0.01, with z along the axis of Vzz. These counts move charge from anions to cations, so they compare only between sites with like neighbours, and to about 0.03 electron. A positive imbalance makes Vzz more positive, but uneven p orbitals, which aren't counted, often outweigh it.", "Vzz at other sites: Cu +1.45, Ag1 +2.40, Ag2 −2.29.", "At another element's site that isn't called unsure, a coarser mesh of k-points may change the gradient by up to a quarter, or by 0.04 × 10²¹ V/m² where it is small."]}, "run_times": {"this_property": ["r²SCAN single point with electric field gradients (12 atoms, 1,080 k-points, 800 eV cutoff): 46 s on 16 vCPUs (AMD EPYC).", "r²SCAN single point with electric field gradients (12 atoms, 432 k-points, 800 eV cutoff): 77 s on 4 vCPUs (AMD EPYC).", "r²SCAN single point (12 atoms, 432 k-points): 50 s on 4 vCPUs (AMD EPYC).", "Together these used 21 vCPU-minutes."]}}